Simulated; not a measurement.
{"formula": "SrSn2Cl6·5H2O", "space_group": "C2/c", "property": "point defect", "of": {"defect": "H vacancy", "site_is_one_of": [["H", "8f", 0.0573, 0.2673, 0.2741], ["H", "8f", 0.0567, 0.1702, 0.5439], ["H", "8f", 0.1489, 0.0936, 0.6241], ["H", "8f", 0.1861, 0.117, 0.2259], ["H", "8f", 0.2226, 0.1152, 0.4157]]}, "method": {"name": "r²SCAN+rVV10 supercell at one k-point, searched from several starting structures in PBEsol, corrected for its size, and set against HSE06's band edges", "program": "VASP 6.6.1, with our DFT code for the band edges and the permittivity, and pydefect 0.10.1 for the correction"}, "notes": ["The remaining notes are on the crystal's structure and ground state.", "The gap in r²SCAN+rVV10 is typically 20 to 30% too narrow, by our tests."], "caution": "Some of these results are doubtful; see the notes after them.", "values": {"stable_charges": null, "transition_levels": null, "formation_energy_with_fermi_level_at_valence_band_top_eV": null, "formation_energy_with_fermi_level_in_mid_gap_eV": null}, "structure": {"cell": {"a": 14.737, "b": 11.898, "c": 8.95, "beta": 115.77}, "sites": [["Sr", "4e", 0, 0.0076, 0.25], ["Sn", "8f", 0.1331, 0.3954, 0.9806], ["O", "4e", 0, 0.218, 0.25], ["O", "8f", 0.0757, 0.0911, 0.5627], ["O", "8f", 0.1822, 0.0737, 0.3152], ["H", "8f", 0.0573, 0.2673, 0.2741], ["H", "8f", 0.0567, 0.1702, 0.5439], ["H", "8f", 0.1489, 0.0936, 0.6241], ["H", "8f", 0.1861, 0.117, 0.2259], ["H", "8f", 0.2226, 0.1152, 0.4157], ["Cl", "8f", 0.0576, 0.3668, 0.5935], ["Cl", "8f", 0.1416, 0.1739, 0.9634], ["Cl", "8f", 0.1909, 0.3592, 0.3004]], "relaxed_in": "r²SCAN+rVV10", "starting_structure": "a calculated one from the Materials Project"}, "ground_state": {"method": "r²SCAN+rVV10", "program": "our DFT code", "energy_above_hull_meV_per_atom": 2, "magnetic_order": "none"}, "notes_on_the_results": {"notes": ["Charges from +1 to −1 were calculated, in a supercell of 96 atoms whose images lie 10.6 Å apart. There, at one mean-value k-point, away from Γ, VASP relaxed six defect structures with PBEsol, and then, with r²SCAN+rVV10, the best at each charge that the defect held. A relaxation stops, often at its first step in the second functional, once it is predicted to gain under 4 meV more in the first or 8 meV in the second, and that gain is counted. One that runs out of steps may have up to 50 meV left. The size correction (after Kumagai and Oba) uses a static permittivity of 9.8 to 15.2 by axis. Of the five sites that H has, only three were calculated.", "The band edges are HSE06's, by our DFT code, 4.8 eV apart. Aligned by the mean electrostatic potential, HSE06's valence-band top lies 0.34 eV below r²SCAN+rVV10's, and its conduction-band bottom 0.26 eV above r²SCAN+rVV10's, whose gap is 4.22 eV with the supercell's settings. These values leave out spin–orbit coupling, which narrows the ground state's gap by 0.09 eV. Unless it is said below, a deep level stays put while those edges move, so its depth changes by that edge's shift.", "The defect's levels aren't settled, since at a charge of +1 the whole cell rearranged. Started from the same rearrangement, the perfect supercell gains nothing that matters in PBEsol, so the rearrangement is the defect's own, and reaches too far for this cell.", "The study goes on without counting those runs of the defect, so none of the numbers below is settled. That leaves no calculated state at a charge of +1, though one there may be stable. It may lie far lower, so any formation energy below may be far too high, and any charge beyond those that were calculated is a guess. As the Fermi level rises through the gap, the defect's charge goes from 0 to −1. (0/−1) lies 1.31 eV above the valence-band top and 3.51 eV below the conduction-band bottom: its hole traps itself on a single O (one with 2 H and 2 Sr neighbours). That comes from the closed shell's own orbital, counted from the band edge, which avoids the self-interaction that spreads such a carrier. This level moves with that edge, so HSE06's shift is no part of its depth.", "At a charge of −1, one H atom nearby moves 2.1 Å, into the empty site (so that the vacancy is then on that atom's site), and then has 1 O at 1.01 Å, while one other H atom moves 1.5 Å. At a charge of 0 the defect has the trapped hole. 89% of its orbital is on one O. The O's 2 bonds to H, of 1.00 Å, change by between −0.02 and +1.39 Å, and its 2 bonds to Sr, of 2.64 Å, lengthen by between 0.05 and 0.11 Å. The O moves 0.44 Å relative to those neighbours. A bond breaks between one H and one O, which part from 1.01 to 2.40 Å.", "Formation energy, not settled: 0.25 eV with the Fermi level in mid-gap (1.35 eV at the valence-band top and −2.16 eV at the conduction-band bottom), with a chemical potential, counted from the element at 0 K, of −0.38 eV for H, in equilibrium with solid SnCl₂ from the Materials Project, solid SnCl₂·2H₂O from the Materials Project, solid SnO₂ from the Materials Project and solid SnCl₄·5H₂O from the Materials Project. By these energies the crystal can't form from Cl₂, H₂ and O₂ at 1000 K and 1 bar (−1.20 eV for Cl, −0.71 eV for H and −1.10 eV for O), so, of the growths that its competing phases allow, the one that needs the least of those gases is taken, whether or not it is the best. Where the energy is below zero, the defect would form until it had moved the Fermi level. These energies put the crystal 2 meV per atom above its competing phases of other formulas, which is within the functional's error, so it is taken as level with them, which narrows the chemical potentials' range or fixes them.", "At a charge of 0 the defect can capture an electron from the conduction-band bottom, which frees 3.51 eV. Its luminescence isn't settled, since its levels aren't, so these numbers are only for information. The atoms then move, by 11.7 amu^½ Å in mass-weighted distance, and give 1.96 eV to phonons, so the emission peaks at 1.55 eV. Of that relaxation, 0.42 eV is the correction for the cell's size, mostly for the ions' polarisation beyond it. The motion and its forces are only those within the cell. By the forces that set off that motion, the phonons' mean energy is 54 meV, and so the Huang–Rhys factor is 37. That makes the band 0.76 eV wide at half its height in the cold, and 0.87 eV at 300 K. The two states' parabolas cross 0.31 eV up, which is the classical barrier to capture without light. Any error in HSE06's gap passes into these energies.", "At a charge of +1 at least one starting structure didn't settle, or rearranged the whole cell, and is left out. It didn't settle on every site, so a lower one may have been missed.", "These further numbers aren't settled. A state at a charge of +1 isn't counted, since the whole cell rearranged and the atoms hadn't come to rest. If it is counted, then by r²SCAN+rVV10's own states, at +1, 0 and −1, without the trapped one, (+1/−1) lies 1.26 eV above the valence-band top. When the steps in r²SCAN+rVV10 ran out, the energy had fallen by 0.96 eV.", "At a charge of −1 the vacancy has moved from the site that is named to a neighbouring one, which may be of another kind. Only the nearest neighbours are listed, so longer bonds may be left out."], "on_the_method": {"known_error": "This sort of defect wasn't checked systematically, but donors' levels deeper than 0.1 eV were 0.4 eV from measured ones on average, and anion vacancies' 0.6 eV; formation energies were 0.5 eV off for Schottky and Frenkel pairs, nearly all in halides, and a like calculation of neutral oxygen vacancies was 0.8 eV off."}}, "run_times": {"this_property": ["Our DFT code, r²SCAN single point, 2 runs (48 atoms): 11 s (18 k-points) and 36 s (75 k-points) on 16 vCPUs.", "Our DFT code, r²SCAN single point with band energies, 3 runs (48 atoms, 18 k-points): from 26 s (bands at 45 k-points) to 37 s (bands at 75 k-points) on 16 vCPUs (AMD EPYC), summing to 93 s.", "Our DFT code, HSE06 single point with band energies (48 atoms, 12 k-points, bands at 4 k-points): 3.1 min on 32 vCPUs (AMD EPYC).", "Our DFT code, r²SCAN single point with band energies (48 atoms, 36 k-points, bands at 4 k-points): 13 s on 16 vCPUs (AMD EPYC).", "Our DFT code, r²SCAN DFPT Γ-point phonons, permittivity and Born charges with their ground state (48 atoms, 18 k-points, further k-points of its own for the field's response): 2.3 min on 16 vCPUs (AMD EPYC).", "pydefect, finite-size charge corrections, 11 runs: 2 to 5 s each on 4 vCPUs, summing to 30 s.", "Its runs, timed or not, include those on the perfect crystal, and any on an element, but not those behind its hull of competing phases."]}}